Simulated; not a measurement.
{"material": "amorphous Ge₁₄Te₈₆", "nominal_atomic_percent": {"Ge": 14.0, "Te": 86.0}, "how_its_cells_were_made": "A learned potential (a NEP) cooled 6 melts of about 100 atoms (starting temperature 1200 K) at 0.7 K/ps, under 0.3 GPa, and another, PET-MAD, annealed them. VASP, in r²SCAN+rVV10 without spin, then relaxed each glass's atoms and volume at 0 K. The melts were cooled under a load, which was chosen to bring six trial glasses near their measured densities. So fast a quench leaves more disorder than a real glass has, and the composition may really crystallise or unmix.", "cell": "Number 4 of 6. One cell's values scatter about the glass's.", "atoms_in_the_cell": {"Ge": 14, "Te": 86}, "structure": {"method": "A learned potential's quench, last relaxed in r²SCAN+rVV10 by our DFT code.", "cubic_cell_side_angstrom": 15.263, "positions_angstrom": {"Ge": [[0.25, 6.81, 5.97], [8.77, 0.16, 8.1], [4.04, 4.02, 13.5], [11.51, 2.26, 1.3], [12.55, 10.09, 0.19], [6.19, 11.59, 0.05], [11.57, 5.08, 13.09], [5.98, 2.18, 10.61], [8.51, 9.8, 13.61], [4.4, 11.82, 9.51], [7.89, 2.97, 13.66], [11.37, 1.4, 13.2], [3.14, 6.7, 8.38], [3.57, 11.2, 2.66]], "Te": [[3.72, 10.77, 0.07], [5.79, 1.35, 3.55], [13.48, 4.7, 11.14], [3.39, 7.98, 10.63], [3.51, 12.25, 11.95], [1.46, 4.77, 8.88], [0.53, 9.86, 9.97], [1.24, 4.39, 1.22], [6.89, 11.71, 12.8], [11.18, 3.82, 3.33], [2.43, 2.12, 3.45], [4.75, 1.72, 7.11], [10.15, 13.92, 2.73], [8.14, 11.41, 9.09], [5.88, 4.56, 11.69], [11.02, 10.47, 13.04], [6.27, 13.56, 8.89], [9.92, 3.34, 11.76], [5.16, 5.36, 7.48], [13.22, 14.46, 14.81], [6.37, 13.85, 1.39], [7.42, 2.56, 8.49], [1.91, 2.95, 12.52], [14.95, 11.81, 2.31], [12.83, 14.83, 7.76], [14.31, 7.31, 3.69], [2.09, 0.86, 5.99], [8.09, 7.42, 12.63], [12.1, 8.47, 5.81], [11.05, 1.12, 9.25], [10.61, 12.92, 6.99], [1.9, 14.16, 14.63], [6.53, 5.3, 1.58], [4.53, 0.09, 13.8], [2.38, 8.23, 6.41], [0.2, 1.03, 14.86], [1.08, 4.32, 6.17], [2.4, 11.49, 7.88], [9.71, 7.16, 3.33], [12.82, 0.13, 2.22], [11.88, 12.61, 4.53], [3.15, 6.27, 14.46], [12.85, 7.43, 0.29], [9.9, 8.7, 8.94], [13.8, 6.99, 7.97], [7.67, 12.66, 3.58], [5.63, 9.51, 9.81], [14.93, 1.49, 8.82], [6.18, 14.77, 5.61], [10.56, 7.53, 11.41], [5.56, 7.43, 0.15], [9.51, 1.11, 15.26], [3.25, 13.81, 2.98], [13.5, 13.83, 11.61], [0.76, 13.59, 4.24], [13.49, 11.13, 8.98], [1.41, 9.97, 3.43], [12.93, 4.5, 6.87], [5.45, 5.69, 4.26], [13.06, 3.5, 14.89], [5.69, 9.71, 6.25], [8.92, 5.9, 6.31], [1.51, 6.95, 2.32], [14.03, 1.38, 11.44], [0.5, 5.67, 12.4], [3.75, 1.14, 9.7], [9.16, 0.96, 5.54], [7.96, 9.81, 0.91], [5.39, 9.48, 3.53], [11.84, 1.86, 5.24], [8.42, 10.63, 6.36], [10.56, 14.39, 11.71], [7.22, 3.6, 4.84], [1.41, 14.08, 11.51], [10.59, 9.85, 3.72], [14.92, 10.24, 14.14], [13.93, 10.53, 6.34], [7.46, 6.97, 8.42], [10.53, 4.62, 8.17], [5.02, 2.39, 0.09], [15.09, 3.15, 3.28], [14.37, 8.44, 12.06], [1.3, 14.05, 8.48], [10.2, 6.79, 0.62], [10.38, 12.98, 14.3], [7.23, 0.64, 12.32]]}}, "density": {"method": "The volume that VASP's r²SCAN+rVV10 gave after the learned potential's quench.", "known_error": "It was about 4% under the measured density in 32 chalcogenide glasses and films.", "g_per_cm3": 5.6}, "thermal_conductivity": {"method": "Calculated by the harmonic theory of Allen and Feldman, in r²SCAN+rVV10 without spin, by our plane-wave PAW DFT code. That relaxed the cell's atoms again at its volume, to 0.003 eV/Å, and found its force constants by perturbation theory, at 300 eV and Γ. They were interpolated to 4×4×4 wavevectors. The long-ranged forces of the Born charges are left out in this cell, where the filled and empty levels at that k-point, which may be a defect's, lie within 0.5 eV, and the levels there are smeared by 0.05 eV. A mode's diffusivity sums its couplings to the others by the heat flux, and we gave that sum's delta function a Gaussian's standard deviation of 0.26 meV, which is four spacings of the lower half of the modes. The modes have Bose–Einstein statistics, and the structure is frozen at every temperature. Anharmonicity, the long free paths of sound waves, any electrons' heat and a film's interfaces are left out.", "known_error": "It usually reads low, and it failed its check on changes. For about 35 chalcogenide glasses and films at room temperature, it gave a median of about 0.75 of the measured value, and 0.6 to 1.15 for eight in ten. Most bulk selenides read about 0.7, as did Ge₂Sb₂Te₅, the best-measured film, while one laboratory's films and two Te-rich glasses mostly read high. It followed the changes among bulk Ge–Ga–Se glasses, but among like tellurides it did worse than assuming none. Other temperatures are unchecked, and many such glasses soften or crystallise below 600 K.", "at_300_k_w_per_m_k": 0.133, "along_x_y_and_z_at_300_k_w_per_m_k": [0.134, 0.134, 0.129], "by_temperature_w_per_m_k": {"100 K": 0.126, "150 K": 0.13, "200 K": 0.132, "250 K": 0.132, "300 K": 0.133, "400 K": 0.133, "500 K": 0.133, "600 K": 0.133}}, "run_times": ["r²SCAN+rVV10 relaxation, perturbation theory and Allen–Feldman sums in our DFT code (100 atoms): 3,372 s on 16 vCPUs (AMD EPYC)."]}